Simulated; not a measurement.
{"formula": "LaAgP4O12", "space_group": "P2_1/c", "property": "point defect", "of": {"defect": "O vacancy", "site": ["O", "4e", 0.1919, 0.6017, 0.4]}, "method": {"name": "r²SCAN supercell at one k-point, searched from several starting structures in PBEsol, corrected for its size, and set against HSE06's band edges", "program": "VASP 6.6.1, with our DFT code for the band edges and the permittivity, and pydefect 0.10.1 for the correction", "known_error": "Seven anion vacancies' levels were 0.6 eV from measured ones on average; formation energies were 0.5 eV off for Schottky and Frenkel pairs, nearly all in halides, and a like calculation of neutral oxygen vacancies was 0.8 eV off."}, "notes": ["The remaining notes are on the crystal's structure and ground state.", "r²SCAN puts Cu's and Ag's filled d levels too high, so such a compound's gap is typically 0.8 to 1.5 eV too narrow, and can close."], "caution": "Some of these results are doubtful; see the notes after them.", "values": {"stable_charges": null, "transition_levels": null, "formation_energy_with_fermi_level_at_valence_band_top_eV": null, "formation_energy_with_fermi_level_in_mid_gap_eV": null}, "structure": {"cell": {"a": 7.307, "b": 13.232, "c": 12.416, "beta": 125.55}, "sites": [["Ag", "4e", 0.0675, 0.2241, 0.068], ["La", "4e", 0.4619, 0.2155, 0.9758], ["P", "4e", 0.0074, 0.5977, 0.2554], ["P", "4e", 0.119, 0.6139, 0.7367], ["P", "4e", 0.338, 0.6273, 0.1937], ["P", "4e", 0.4278, 0.0875, 0.696], ["O", "4e", 0.0808, 0.5146, 0.7931], ["O", "4e", 0.0869, 0.1411, 0.8962], ["O", "4e", 0.0964, 0.6202, 0.1671], ["O", "4e", 0.1919, 0.6017, 0.4], ["O", "4e", 0.1934, 0.1639, 0.2937], ["O", "4e", 0.2133, 0.6906, 0.8438], ["O", "4e", 0.3037, 0.579, 0.714], ["O", "4e", 0.3183, 0.7102, 0.1058], ["O", "4e", 0.3454, 0.1582, 0.5828], ["O", "4e", 0.3521, 0.5235, 0.1329], ["O", "4e", 0.3592, 0.1063, 0.7861], ["O", "4e", 0.4811, 0.1324, 0.1618]], "relaxed_in": "r²SCAN", "starting_structure": "a measured one from the Crystallography Open Database"}, "ground_state": {"method": "r²SCAN", "program": "our DFT code", "energy_above_hull_meV_per_atom": 0, "magnetic_order": "none"}, "notes_on_the_results": {"notes": ["Charges from +2 to 0 were calculated, in a supercell of 144 atoms whose images lie 12.4 Å apart. There, at one mean-value k-point, away from Γ, VASP relaxed six defect structures with PBEsol, and then, with r²SCAN, the best at each charge that the defect held. A relaxation stops, often at its first step in the second functional, once it is predicted to gain under 4 meV more in the first or 8 meV in the second, and that gain is counted. One that runs out of steps may have up to 50 meV left. The size correction (after Kumagai and Oba) uses a static permittivity of 6.7 to 7.8 by axis. Of two sites it is on the one that is lowest at a charge of +2, by 0.20 eV in PBEsol. Its other charges were started only there, and on another site its levels may differ. Of the twelve sites that O has, only three were calculated.", "The band edges are HSE06's, by our DFT code, 5.8 eV apart. Aligned by the mean electrostatic potential, HSE06's valence-band top lies 1.00 eV below r²SCAN's, and its conduction-band bottom 0.47 eV above r²SCAN's, whose gap is 4.30 eV with the supercell's settings. Unless it is said below, a deep level stays put while those edges move, so its depth changes by that edge's shift.", "The defect's levels aren't settled, since at a charge of +2 a run didn't finish or didn't settle.", "The study goes on without counting those runs of the defect, so none of the numbers below is settled. That leaves no calculated state at a charge of +2, though one there may be stable. It may lie far lower, so any formation energy below may be far too high, and any charge beyond those that were calculated is a guess. As the Fermi level rises through the gap, the defect's charge goes from +1 to 0. (+1/0) lies 1.19 eV above the valence-band top and 4.58 eV below the conduction-band bottom.", "At a charge of +1, with one unpaired electron and 61% of the atoms' spin on one P and one O, its nearest P (at first 1.49 Å away) moves about 0.15 Å outwards. At a charge of 0, its nearest P (at first 1.49 Å away) moves about 0.1 Å inwards.", "Formation energy, not settled: 1.97 eV with the Fermi level in mid-gap (0.78 eV at the valence-band top and 1.97 eV at the conduction-band bottom), under the conditions of growth that favour the defect most, with a chemical potential, counted from the element at 0 K, of −2.21 eV for O, in equilibrium with elemental Ag, solid LaP₃O₉ from the Materials Project and solid LaP₅O₁₄ from the Materials Project. Under the conditions that favour it least, it costs 1.11 eV more.", "At a charge of +1 the defect can capture an electron from the conduction-band bottom, which frees 4.58 eV. Its luminescence isn't settled, since its levels aren't, so these numbers are only for information. The atoms then move, by 3.4 amu^½ Å in mass-weighted distance, and give 1.72 eV to phonons, so the emission peaks at 2.86 eV. Of that relaxation, 0.35 eV is the correction for the cell's size, mostly for the ions' polarisation beyond it. The motion and its forces are only those within the cell. By the forces that set off that motion, the phonons' mean energy is 85 meV, and so the Huang–Rhys factor is 20. That makes the band 0.90 eV wide at half its height in the cold, and 0.94 eV at 300 K. The two states' parabolas cross 1.2 eV up, which is the classical barrier to capture without light. Any error in HSE06's gap passes into these energies.", "It didn't settle on every site, so a lower one may have been missed. No run was made at a negative charge, since the search stops where PBEsol shows no level of the defect's own for more electrons, so such a state isn't ruled out."]}, "run_times": {"this_property": ["Our DFT code, r²SCAN single point (72 atoms, 12 k-points): 11 s on 16 vCPUs (AMD EPYC).", "Our DFT code, HSE06 single point with band energies (72 atoms, 6 k-points, bands at 4 k-points): 8.1 min on 32 vCPUs (Intel Xeon).", "Our DFT code, r²SCAN single point with band energies (72 atoms, 24 k-points, bands at 4 k-points): 18 s on 16 vCPUs (Intel Xeon).", "Our DFT code, r²SCAN DFPT Γ-point phonons, permittivity and Born charges with their ground state (72 atoms, 12 k-points, further k-points of its own for the field's response): 11 min on 16 vCPUs (Intel Xeon).", "pydefect, finite-size charge corrections, 6 runs: 2 to 4 s each on 4 vCPUs, summing to 16 s.", "Its runs, timed or not, include those on the perfect crystal, and any on an element, but not those behind its hull of competing phases."]}}